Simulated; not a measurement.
{"formula": "PtBi3Te", "space_group": "P2_1/m", "property": "optical response and colour of a metal", "method": {"name": "r²SCAN+rVV10", "program": "dft", "known_error": "In our tests on 21 metals, its reflectance near 633 nm missed the measured one by 4 percentage points in the median, but by 19 to 28 in copper, TiN and AuAl₂, and in an earlier test by 38 in VN."}, "notes": ["The spectrum is that of independent particles, without local fields or spin–orbit coupling. The free electrons' damping isn't calculated, but taken as 0.1 eV. The transitions between bands are smeared by 0.1 eV, and their lifetimes, which would smooth peaks and dips, are left out.", "A reflectance is a flat surface's at normal incidence, and the colour is that of its mirror reflection in daylight. They and ε are means over polarisations. The film is free-standing and has that mean ε, and the sunlight is AM1.5G. The sphere is far smaller than the wavelength, and a value for a range is a mean over photon energy. The dip is the lowest clear local minimum from 390 to 750 nm, and its place is only rough.", "Local fields would change ε most for light polarised perpendicular to its layers.", "The lowest plasmon is taken as the first energy at which ε₁ rises through zero with an ε₂ under 2, or under 5 if that zero is sharp. The strongest peak of energy loss can lie far higher. Over 8 eV ε₁ often grazes zero, so the plasmon can be many eV wide, and another zero could have counted. Its energy hasn't been tested against measurement."], "caution": "The crystal's structure or ground state is in some doubt; see the notes after the results.", "structure": {"cell": {"a": 9.353, "b": 4.2, "c": 8.725, "beta": 122.06}, "sites": [["Pt", "2e", -0.0274, 0.25, 0.3708], ["Bi", "2e", 0.1138, 0.25, 0.1494], ["Bi", "2e", 0.2308, 0.25, 0.8433], ["Bi", "2e", 0.7566, 0.25, 0.4932], ["Te", "2e", 0.5211, 0.25, 0.7822]], "relaxed_in": "r²SCAN+rVV10", "starting_structure": "a calculated one from the Alexandria database"}, "values": {"unscreened_plasma_energy_of_free_electrons_eV": 3.07, "least_unscreened_plasma_energy_over_polarisations_eV": 2.08, "polarisation_of_plasmon_and_onset": "in the direction in which the crystal conducts best", "lowest_plasmon_eV": 15.64, "interband_onset_eV": null, "reflectance_percent": {"450 nm": 63, "550 nm": 59, "633 nm": 62, "650 nm": 62}, "permittivity_at_633_nm": {"ε1": -3.4, "ε2": 30}, "dip_in_reflectance": {"wavelength_nm": 510, "reflectance_percent": 58}, "interband_ε2": {"0.5 eV": 56, "0.75 eV": 53, "1 eV": 46, "1.25 eV": 40, "1.5 eV": 37, "2 eV": 29, "3 eV": 18, "5 eV": 6.3}, "plasmonic_quality_−ε1/ε2_at_633_nm": 0.11, "colour_CIELAB": {"L*": 82, "a*": 3, "b*": -2, "C*": 4}, "sunlight_absorbed_by_an_opaque_piece_percent": 38, "daylight_through_a_10_nm_film_percent": 16, "width_of_hyperbolic_range_eV": 0.0, "absorption_of_a_small_sphere_in_water_um2_per_um3": {"400 to 700 nm": 11, "700 to 1350 nm": 3.5}, "mean_interband_ε2_from_800_to_2500_nm": 46}, "ground_state": {"method": "r²SCAN+rVV10", "program": "dft", "energy_above_hull_meV_per_atom": 103, "magnetic_order": "none"}, "notes_on_the_results": {"notes": ["The free electrons' plasma energy is 3.07 eV (3.7 along b, 3.2 at 45° from a and 2.1 at 13° from c). The plasmon is given for light polarised in the direction in which the crystal conducts best. That polarisation's ε₁ first rises through zero at 0.47 eV, but with an ε₂ of 62 that is too damped to count as a plasmon. The lowest zero that is sharp, or has little loss, is the plasmon at 15.64 eV.", "Up to 8 eV, the mean ε₂ of the transitions between bands has a local peak of 56 at 0.5 eV. For light polarised in the direction in which the crystal conducts best, the ε₂ of the transitions between bands is already over 1 at 0.3 eV, the lowest energy that is looked at, so no onset is given. A clear window, in which it stays under 1 just above the plasmon, is looked for only where the plasmon lies under 5 eV.", "At 633 nm, by axis, ε is −6.6 + 30i along b, −5.6 + 33i perpendicular to the ab plane and 2.1 + 29i along a. Depending on the polarisation, the reflectance runs from 58 to 64%, a contrast of 6 points.", "The absorption of a small sphere of it in water has no strong, clear peak between 0.5 and 5 eV, but rises to 83 μm² per μm³ by 5 eV. The sphere's plasmon needs ε₁ near −3.5 and a small ε₂.", "From 1.63 eV to 2.57 eV, ε₁ is negative for one polarisation and positive for another, and that is the widest of several such stretches. But to count as hyperbolic it has to be larger in size than ε₂ in both, and no such range is 0.05 eV wide. Within that stretch it comes nearest at 1.86 eV, where ε is −4.4 + 33i along b and 4.1 + 29i along a.", "The remaining notes are on the crystal's structure and ground state.", "The crystal's relaxation moved far from the starting structure."]}, "run_times": {"this_property": ["r²SCAN+rVV10 single point with independent-particle optics (10 atoms, 200 k-points, 100-point k-mesh for the optics, 169 bands, k·p interpolation between the k-points): 54 s on 16 vCPUs (AMD EPYC)."]}}